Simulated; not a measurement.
{"formula": "PbHfGeO5", "space_group": "C2/c", "property": "relaxed structure and formation energy", "method": {"name": "r²SCAN", "program": "dft", "known_error": "On oxides and halides in our tests, it missed measured formation enthalpies by 0.07 eV per atom and volumes by 1% on average. Its competing phases and elements may have used any of our builds. Put on one zero, their energies agreed within 0.13 meV per atom in nine of ten, but about one magnetic run in fifty ended in another state."}, "notes": ["A learned potential took the relaxation's first steps, and DFT finished it. No distortion of lower symmetry was looked for, except any that an order of spins or orbitals brings, so the crystal may be unstable against one.", "The values with spin–orbit coupling rest on a further run, with no atom moved. All the others leave it out. In our tests on four compounds of Pb, formation energies lay 0.12 eV per atom below measured enthalpies on average without the coupling, and 0.03 below with it.", "The hull is built from a list of measured and predicted phases of these elements, in the same method. Most of those were relaxed by a learned potential and then loosely by DFT, which in a few left the potential's cell as it was.", "In our tests the cohesive energies of 22 transition metals missed by 0.4 eV per atom on average, and a compound carries its elements' errors in proportion.", "Without spin–orbit coupling, which lowers free atoms of Tl, Pb, Bi and Po, the cohesive energy is too high.", "A label such as O1 counts that element's sites, in the structure's order.", "The formation energy is relative to fcc Pb, hcp Hf, diamond Ge and O₂ molecules.", "Our list of phases has no other structure of this formula, so none was compared.", "The gap in r²SCAN is typically 20 to 30% too narrow, by our tests.", "With spin–orbit coupling a gap in r²SCAN is usually too narrow, so it needn't be nearer the real one than the gap without."], "structure": {"cell": {"a": 7.032, "b": 9.385, "c": 7.572, "beta": 114.18}, "sites": [["Pb", "4e", 0, 0.3213, 0.25], ["Hf", "4a", 0, 0, 0], ["Ge", "4e", 0, 0.6828, 0.25], ["O", "4e", 0, 0.0743, 0.25], ["O", "8f", 0.0988, 0.208, 0.6154], ["O", "8f", 0.193, 0.4279, 0.9126]], "relaxed_in": "r²SCAN", "before_relaxation": {"source": "a calculated one from the Alexandria database", "space_group": "C2/c", "cell": {"a": 7.125, "b": 9.442, "c": 7.656, "beta": 114.5}, "sites": [["Pb", "4e", 0, 0.3202, 0.25], ["Hf", "4a", 0, 0, 0], ["Ge", "4e", 0, 0.6818, 0.25], ["O", "4e", 0, 0.0711, 0.25], ["O", "8f", 0.0961, 0.2085, 0.6132], ["O", "8f", 0.194, 0.4306, 0.91]]}}, "values": {"formation_energy_eV_per_atom": -2.443, "energy_above_hull_meV_per_atom": 12, "cohesive_energy_eV_per_atom": 5.85, "band_gap_eV": 3.55, "gap_is_direct": false, "least_direct_gap_eV": 3.73, "density_g_per_cm3": 7.84, "volume_Å3_per_atom": 14.25, "magnetic_order": "none", "formation_energy_with_spin_orbit_eV_per_atom": -2.399, "band_gap_with_spin_orbit_eV": 3.27, "least_direct_gap_with_spin_orbit_eV": 3.45, "dimensions_of_bonding": 3, "is_polar": false, "nearest_neighbours_Å": {"Ge–O": 1.75, "Hf–O": 2.02, "Pb–O": 2.32}, "neighbours": {"Pb": "7 O at 2.32 to 2.77 Å", "Hf": "6 O (2 at 2.02, 2 at 2.09 and 2 at 2.14 Å) [HfO₆ octahedron, angles 87 to 93°]", "Ge": "4 O (2 at 1.75 and 2 at 1.77 Å) [GeO₄ tetrahedron]", "O1": "2 Hf at 2.02 Å (140° apart) and 1 Pb at 2.32 Å", "O2": "1 Ge at 1.77 Å, 1 Hf at 2.14 Å (Ge–O–Hf 129°) and 2 Pb at 2.59 and 2.77 Å", "O3": "1 Ge at 1.75 Å, 1 Hf at 2.09 Å (Ge–O–Hf 145°) and 1 Pb at 2.74 Å"}, "shortest_distances_of_other_pairs_Å": {"Pb–Ge": 3.39, "Hf–Ge": 3.53, "Pb–Hf": 3.56, "Hf–Hf": 3.79}, "lowest_mixture_of_other_formulas": [{"formula": "PbGeO3", "space_group": "R-3", "share_of_atoms": 0.625, "formation_energy_eV_per_atom": -1.647, "structure_is_from": "the Materials Project"}, {"formula": "HfO2", "space_group": "P2_1/c", "share_of_atoms": 0.375, "formation_energy_eV_per_atom": -3.802, "structure_is_from": "the Materials Project"}], "energy_above_that_mixture_meV_per_atom": 12}, "notes_on_the_results": {"notes": ["Through its 7 O, Pb shares edges with 2 Pb, 4 Hf and 1 Ge, and corners with 4 Ge. Through its 6 O, Hf shares edges with 4 Pb, and corners with 2 Hf (Hf–O–Hf 140°) and 4 Ge. Through its 4 O, Ge shares an edge with 1 Pb, and corners with 4 Pb and 4 Hf.", "No moments survive from a start with parallel spins.", "The band gap is indirect, from Γ to a point near k = (0.36, 0.19, −0.43). The least direct gap lies at a point near k = (0.29, 0, −0.33). Here k is in the reciprocal axes of the conventional cell."]}, "run_times": {"relaxation_and_ground_state": ["The learned potential PET-MAD, first guess at the structure, which DFT may not use (16 atoms): 18 s on 4 vCPUs (AMD EPYC).", "r²SCAN single point, 2 runs (16 atoms): 9 s (30 k-points) and 18 s (45 k-points, spin-polarised) on 4 vCPUs (Intel Xeon).", "r²SCAN single point (16 atoms, 180 k-points): 6 s on 16 vCPUs (AMD EPYC).", "r²SCAN relaxation (16 atoms, 45 k-points, 4 steps): 7 s on 16 vCPUs (Intel Xeon).", "r²SCAN single point with band energies (16 atoms, 45 k-points, bands at 118 k-points): 13 s on 16 vCPUs (Intel Xeon).", "r²SCAN single point with band energies, 3 runs (16 atoms, 45 k-points): from 18 s (bands at 41 k-points) to 28 s (bands at 17 k-points) on 4 vCPUs (Intel Xeon), summing to 71 s.", "r²SCAN+SOC single point with band energies, 2 runs (16 atoms, 30 k-points): 16 s (bands at 12 k-points) and 41 s (with a search for the band edges over many further k-points) on 16 vCPUs (Intel Xeon).", "Together these used 30 vCPU-minutes."]}}